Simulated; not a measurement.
{"formula": "Y3MgRhIr2Sn2", "space_group": "Amm2", "property": "orbital make-up of the electronic states", "method": {"name": "r²SCAN, with Löwdin's projections of the states", "program": "our DFT code", "known_error": "In our tests on 61 crystals, our DFT code and VASP agreed within 0.05 eV on a centre and 1 point on a share nine times in ten, but another choice of orbitals often changes a share by 10 to 60% of itself, and typically moves a centre by 0.1 eV, or by 0.3 for an early metal's d and 0.7 for a metal's p."}, "notes": ["Our DFT code projects the states on free atoms' orbitals, made orthogonal by Löwdin's method, and our own script averages over energy, so counts and shares are approximate.", "A shell's centre is the mean energy of the middle 80% of its filled states, over all its element's atoms, and its marks are the means around their 10% and 90% points. Its count includes its share of the bonds, so a formally empty shell has one too.", "Energies are from the Fermi level, and states are counted down to −12 eV, or −17 for Y 4d, Sn 5s and Sn 5p. A shell may have gaps between its marks, so its centre is a mean and needn't be a level. Weight in a distant band can pull a mark far out, and the centre too.", "Densities of states are of both spins, and are converged to about 5%, except beside narrow peaks and in dips. Those at the Fermi level are averaged over about 0.1 eV, so beside a steep edge they take in its tail.", "The rest of the states lies in shells that aren't named, such as most elements' outer s, or in no orbital, as between the atoms. Most metals' empty p shells aren't projected on, so their neighbours' counts and shares take in part of that weight.", "The d shell of Y is wide enough to take in part of the neighbours' states, so its weight in the filled states and at the Fermi level can be too high.", "These states are calculated without spin–orbit coupling, which would split Ir 5d and Sn 5p."], "values": {"filled_shells": {"Y 4d": {"electrons_per_atom": 2.1, "centre_eV": -2.57, "lower_mark_eV": -5.5, "upper_mark_eV": -0.4}, "Rh 4d": {"electrons_per_atom": 8.6, "centre_eV": -2.53, "lower_mark_eV": -4.0, "upper_mark_eV": -1.4}, "Ir 5d": {"electrons_per_atom": 8.2, "centre_eV": -2.42, "lower_mark_eV": -3.6, "upper_mark_eV": -1.3}, "Sn 5s": {"electrons_per_atom": 1.3, "centre_eV": -8.09, "lower_mark_eV": -9.4, "upper_mark_eV": -3.4}, "Sn 5p": {"electrons_per_atom": 2.8, "centre_eV": -3.24, "lower_mark_eV": -5.3, "upper_mark_eV": -0.5}}, "states_at_the_fermi_level_per_eV_per_atom": 0.49, "mean_states_per_eV_per_atom_in_ranges_from_the_fermi_level": {"−1.5 to 0 eV": 0.51, "−0.3 to 0 eV": 0.51, "0 to 0.3 eV": 0.64, "0 to 1.5 eV": 0.53}, "shares_at_the_fermi_level_percent": {"Y 4d": 35, "Sn 5p": 21, "Ir 5d": 17, "Rh 4d": 7, "Sn 5s": 1, "the rest": 19}, "states_at_the_fermi_level_per_eV_per_atom_of_its_element": {"Y 4d": 0.51, "Rh 4d": 0.31, "Ir 5d": 0.37, "Sn 5s": 0.029, "Sn 5p": 0.47}}, "structure": {"cell": {"a": 4.003, "b": 12.688, "c": 7.426}, "sites": [["Y", "2a", 0, 0, 0], ["Y", "4d", 0, 0.2085, 0.3926], ["Mg", "2b", 0.5, 0, 0.3487], ["Rh", "2a", 0, 0, 0.6059], ["Ir", "4e", 0.5, 0.1622, 0.0933], ["Sn", "4e", 0.5, 0.1286, 0.7162]], "relaxed_in": "r²SCAN", "starting_structure": "a calculated one from the Open Quantum Materials Database"}, "ground_state": {"method": "r²SCAN", "program": "our DFT code", "energy_above_hull_meV_per_atom": 25, "magnetic_order": "none"}, "notes_on_the_results": {"notes": ["Within 1.5 eV of the Fermi level the density of states, per eV and atom and averaged over about 0.1 eV, is highest (0.81) at +0.35 eV. It stays above half of that from −1.03 to +0.78 eV. Within 1.5 eV of the Fermi level it is lowest (0.32) at the upper end of that range."]}, "run_times": {"this_property": ["Our DFT code, r²SCAN single point with density of states (9 atoms, 324 k-points, 1,600-point k-mesh for the density of states): 45 s on 16 vCPUs (AMD EPYC)."]}}